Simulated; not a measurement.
{"formula": "Ca5Pt2Sn", "space_group": "I4/mcm", "property": "plasma frequency and Fermi velocity", "method": {"name": "r²SCAN", "program": "The DFT code and BoltzTraP2 26.3.1", "known_error": "In our tests on 28 metals, its plasma frequencies missed the measured ones by 13% in the median and were mostly too high, most of all in the magnets Fe and FeSn, at 1.7 and 2.6 times the measured."}, "notes": ["BoltzTraP2 interpolated the bands from 330 irreducible k-points. The sums over the Fermi surface are at 300 K, without spin–orbit coupling. The plasma frequency is Drude's, unscreened. All electrons are taken to have one mean free path λ, which isn't calculated. Correlations that make electrons heavier are left out."], "values": {"plasma_frequency_eV": 2.27, "rms_fermi_velocity_1e5_m_per_s": 3.21, "resistivity_times_mean_free_path_1e-16_ohm_m2": 33.4, "lowest_plasma_frequency_eV": 1.99, "highest_plasma_frequency_eV": 2.4, "resistivity_times_mean_free_path_along_best_axis_1e-16_ohm_m2": 31.2, "resistivity_times_mean_free_path_along_worst_axis_1e-16_ohm_m2": 38.9}, "structure": {"cell": {"a": 7.814, "c": 14.474}, "sites": [["Ca", "4c", 0, 0, 0], ["Ca", "16l", 0.1718, 0.6718, 0.1336], ["Pt", "8h", 0.3757, 0.8757, 0], ["Sn", "4a", 0, 0, 0.25]], "relaxed_in": "r²SCAN", "starting_structure": "a calculated one from the Alexandria database"}, "ground_state": {"method": "r²SCAN", "program": "dft", "energy_above_hull_meV_per_atom": 0, "magnetic_order": "none"}, "notes_on_the_results": {"notes": ["The plasma frequency is 2.40 eV in the ab plane and 1.99 along c, with a root mean square of 2.27. On their own k-mesh, these sums have 0.53 states per eV and atom at the Fermi level.", "The resistivity times λ is 31.2 × 10⁻¹⁶ Ω m² in the ab plane and 38.9 along c, with a harmonic mean of 33.4."]}, "run_times": {"this_property": ["r²SCAN single point with band energies, 7 runs (16 atoms, 5×5×5 k-mesh): from 11 s (bands at 27 k-points) to 46 s (bands at 330 k-points) on 16 vCPUs, summing to 3.2 min.", "BoltzTraP2, band interpolation and Boltzmann transport, 4 runs (16 atoms, 6 bands): from 2 s (27 irreducible k-points) to 3 s (330 irreducible k-points) on 4 vCPUs (AMD EPYC), summing to 10 s.", "Together these used 52 vCPU-minutes."]}}